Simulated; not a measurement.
{"formula": "K3Pu3SbSe8", "space_group": "R-3m", "property": "plasma frequency and Fermi velocity", "method": {"name": "r²SCAN+rVV10", "program": "The DFT code and BoltzTraP2 26.3.1", "known_error": "In our tests on 28 metals, its plasma frequencies missed the measured ones by 13% in the median and were mostly too high, most of all in the magnets Fe and FeSn, at 1.7 and 2.6 times the measured."}, "notes": ["BoltzTraP2 interpolated the bands from 146 irreducible k-points. The sums over the Fermi surface are at 300 K, without spin–orbit coupling. The plasma frequency is Drude's, unscreened. All electrons are taken to have one mean free path λ, which isn't calculated. Correlations that make electrons heavier are left out.", "In reality an actinide's 5f bands are much changed by spin–orbit coupling and by correlation, which are left out, so these figures are only a rough guide wherever those bands reach the Fermi level.", "These are the figures of the magnetic order that is given, and can change much with that order.", "The remaining notes are on the crystal's structure and ground state.", "A partly filled 5f shell has several states in r²SCAN, and a calculation can end in one that is up to 0.1 eV per atom above the lowest, with another gap and another ranking of the magnetic orders.", "r²SCAN+rVV10 can give a metal moments that are too large, or that the real one lacks, and can choose the wrong order."], "caution": "Some of these results are doubtful; see the notes after them.", "values": {"plasma_frequency_eV": 0.27, "rms_fermi_velocity_1e5_m_per_s": 0.32, "resistivity_times_mean_free_path_1e-16_ohm_m2": 322, "lowest_plasma_frequency_eV": 0.1, "highest_plasma_frequency_eV": 0.32, "resistivity_times_mean_free_path_along_best_axis_1e-16_ohm_m2": 230, "resistivity_times_mean_free_path_along_worst_axis_1e-16_ohm_m2": null, "spin_polarisation_of_current_percent": 100}, "structure": {"cell": {"a": 8.452, "c": 22.655}, "sites": [["K", "9d", 0.5, 0, 0.5], ["Pu", "9e", 0.5, 0, 0], ["Sb", "3a", 0, 0, 0], ["Se", "6c", 0, 0, 0.2632], ["Se", "18h", 0.1671, 0.8329, 0.5991]], "relaxed_in": "r²SCAN+rVV10", "starting_structure": "a calculated one from the Alexandria database"}, "ground_state": {"method": "r²SCAN+rVV10", "program": "dft", "energy_above_hull_meV_per_atom": 18, "magnetic_order": "ferromagnetic", "kind_of_order_is_decided_in_this_method": false}, "notes_on_the_results": {"notes": ["The plasma frequency is 0.32 eV in the ab plane and 0.10 along c, with a root mean square of 0.27.", "The resistivity times λ is 230 × 10⁻¹⁶ Ω m² in the ab plane and 1700 along c, with a harmonic mean of 322. A product of over 999 isn't given as a value, since it is only rough, and the k-mesh's noise can make it far too low.", "The mean plasma frequency is 0.27 eV for the majority spin and 0.00 eV for the minority spin, which add in squares. In these sums the two spins have 0.86 and 0.00 states per eV and atom. With one relaxation time, the current's spin polarisation is 100%, in favour of the majority spin.", "A plasma frequency under 0.2 eV may be mostly the k-mesh's noise.", "The remaining notes are on the crystal's structure and ground state.", "The ground state's moments on plutonium are the spins alone, without the orbital moments that spin–orbit coupling brings. The real moments on plutonium, and their order, may be quite different, or they may vanish.", "The magnetic order is undecided, since the lowest states are too close to rank with confidence.", "The ground state's Fermi level lies less than 0.1 eV below a gap of about 0.4 eV, with 1 hole between them for every 15 atoms. r²SCAN puts the filled 5f levels of plutonium too high and the empty ones too low, which can close a gap, and then makes its magnetic order unreliable."]}, "run_times": {"this_property": ["r²SCAN+rVV10 single point with band energies, 5 runs (15 atoms, 256 k-points, spin-polarised): from 92 s (bands at 28 k-points) to 6.9 min (bands at 320 k-points) on 16 vCPUs, summing to 20 min.", "BoltzTraP2, band interpolation and Boltzmann transport, 3 runs (15 atoms, 7 bands): from 2 s (55 irreducible k-points) to 4 s (146 irreducible k-points) on 4 vCPUs (AMD EPYC), summing to 9 s.", "Together these used 5.2 vCPU-hours."]}}